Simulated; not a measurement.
{"material": "amorphous Zr₀.₈Hf₀.₂O₂ on 4H-SiC", "family": "amorphous insulators on GaN and silicon carbide", "design": {"channel": "4H-SiC", "host": "Zr", "guest": "Hf", "share": 0.2, "nitrogen": 0}, "what": "band alignment of amorphous Zr₀.₈Hf₀.₂O₂ on 4H-SiC(0001)", "method": "The line-up is the mean of 10 stacks in r²SCAN, and the insulator's edges are the median of 6 vibrating cells in dielectric-dependent PBE0. All were quenched with the learned potential PET-MAD. The channel's edges are HSE06's, with spin–orbit coupling. The code is our DFT code, but for the channel's lattice and spin–orbit shift and the permittivity, which are VASP's. The interfaces are abrupt, with no interlayer. A stack has a gap if r²SCAN gives it over 0.3 eV at its one k-point. The others are averaged in, and the barriers are unsound if they are the majority. The optical permittivity is from r²SCAN in VASP.", "check_against_measurements": {"summary": "Barriers for holes were compared with 18 photoemission values from three groups, mostly of simple oxides on GaN. A change of insulator within one group's values was 0.63 eV off, against 1.03 eV for predicting no change, but among the metal oxides alone it was hardly better than predicting no change. Barriers for electrons failed the same check (1.6 eV off, no better than no change), and oxynitrides, the interface's own dipole and the other properties are unchecked.", "properties": {"barrier for holes": {"bar": "missed, with an error in a change of 0.63 eV, where 0.5 was allowed and predicting no change gives 1.03", "least_change_taken_as_resolved": "0.65 eV"}}, "failed": {"barrier for electrons": "an error in a change of 1.63 eV, against a bar of 0.50 and 1.60 for predicting no change"}}, "known_limit": "Against 12 measured cases on GaN and SiC, ten of this method's conduction edges were within about 0.8 eV, as often high as low. MgO's was about 3 eV too low, and that of an oxide of Al and Ti 1.5 eV too high. So a change in the barrier for electrons between insulators was no better than predicting none.", "caveats": ["By our own rule, a cell is partly crystallised if its cations' strongest Bragg peak is over half a perfect crystal's. Glassy ones have 0.15 to 0.4 of it, and some lie between.", "The hybrid's gaps of these glasses can miss those of real films by about 2 eV either way. Silica's is 9.9 eV against a measured 8.9 (Afanas'ev and Stesmans, 2000), and MgO's barriers on GaN are 2.3 eV for holes and 0.1 for electrons, against a measured 1.2 and 2.8 (Supardan and colleagues, 2019)."], "percent_of_stacks_with_a_gap": 100.0, "channel_gap_ev": 3.137, "values": {"electron_barrier_ev": 0.333, "hole_barrier_ev": 2.055, "insulator_gap_ev": 5.525, "density_g_cm3": 6.106, "optical_permittivity": 4.51}, "standard_errors_of_sampling": {"electron_barrier_ev": 0.09, "hole_barrier_ev": 0.07, "insulator_gap_ev": 0.081, "density_g_cm3": 0.049, "optical_permittivity": 0.043}, "partly_crystallised_but_counted_with_the_rest": {"stacks": "1 of 10", "cells_of_the_glass": "0 of 6"}, "definitions": "The barrier for holes is the channel's valence edge less the insulator's, and that for electrons is the insulator's conduction edge less the channel's. By our own rule, the glass's valence edge passes over one filled level for every 20 anions, which in oxides usually puts it 0.2 to 0.7 eV under the highest, and with nitrogen can put it further. Its conduction edge passes over up to as many empty levels that are spread over fewer than ten atoms.", "run_times": ["r²SCAN and HSE06 on the channel's crystal in our DFT code (8 atoms): 8 s on 16 vCPUs (Intel Xeon).", "melt, quench and vibrations of the glass with PET-MAD, 6 runs (105 atoms): 776 to 2,480 s each on 4 vCPUs (AMD EPYC, Intel Xeon).", "r²SCAN relaxation of the glass in our DFT code, 6 runs (105 atoms): 126 to 591 s each on 16 vCPUs (AMD EPYC, Intel Xeon).", "levels of the glass in our DFT code, once with HSE06 and twice with dielectric-dependent PBE0, 6 runs (105 atoms): 230 to 538 s each on 16 vCPUs (AMD EPYC, Intel Xeon).", "melt and quench of the insulator on the channel with PET-MAD, 10 runs (270 atoms): 775 to 1,828 s each on 16 vCPUs (AMD EPYC, Intel Xeon).", "r²SCAN relaxation of the stack in our DFT code, 10 runs (366 atoms): 192 to 492 s each on 16 vCPUs (AMD EPYC, Intel Xeon)."]}